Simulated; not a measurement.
{"formula": "YRu2Si2", "space_group": "I4/mmm", "property": "shifts of the vibrations at Γ with pressure", "method": {"name": "harmonic modes at Γ, from force constants by perturbation theory in r²SCAN, in cells with 2% less and more volume, with the shape and atoms relaxed", "program": "The DFT code, with our own scripts for the modes and their slopes", "known_error": "In our only test on a metal, Sb, the slope was nearly twice the measured one, while in 14 insulators without moments, half of 62 measured slopes, all under 10 cm⁻¹ per GPa, were met within 0.4."}, "notes": ["A Grüneisen parameter is −d ln ν/d ln V, and a slope is that times the frequency over the bulk modulus, both at zero pressure and 0 K.", "In our tests, two codes' Grüneisen parameters differed by up to 0.15 for lines above 170 cm⁻¹, and mostly by up to 0.4 for those from 90 to 150, and none under 90 was compared. For a line near 90 cm⁻¹ that pressure softens fast, they were −5.9 and −4.4.", "In our tests on 20 non-magnetic metals in r²SCAN, 1.5 times the k-points along each axis changed the highest line's Grüneisen parameter by 3% or less in 18, and by 10 and 14% in the other two.", "The k-points can move a metal's low modes far: in our tests a denser mesh raised one by half in one metal, and made a large imaginary one real in another."], "caution": "Some of these results are doubtful; see the notes after them.", "values": {"highest_mode_slope_cm-1_per_GPa": 2.9, "highest_mode_gruneisen_parameter": 1.14, "least_gruneisen_parameter_of_modes_from_50_cm-1": 0.75, "modes": [{"frequency_cm-1": 140, "symmetry": "Eu", "allowed_in": "infrared", "gruneisen_parameter": 2.4, "slope_cm-1_per_GPa": 2.1, "kinetic_energy_and_motion": "Y 74%, Ru 24%"}, {"frequency_cm-1": 143, "symmetry": "A2u", "allowed_in": "infrared", "gruneisen_parameter": 2.7, "slope_cm-1_per_GPa": 2.4, "kinetic_energy_and_motion": "Y 74%, Ru 21%"}, {"frequency_cm-1": 184, "symmetry": "B1g", "allowed_in": "Raman", "gruneisen_parameter": 1.32, "slope_cm-1_per_GPa": 1.5, "kinetic_energy_and_motion": "Ru 100%"}, {"frequency_cm-1": 209, "symmetry": "Eg", "allowed_in": "Raman", "gruneisen_parameter": 0.75, "slope_cm-1_per_GPa": 1.0, "kinetic_energy_and_motion": "Ru 80%, Si 20%"}, {"frequency_cm-1": 350, "symmetry": "A2u", "allowed_in": "infrared", "gruneisen_parameter": 0.93, "slope_cm-1_per_GPa": 2.0, "kinetic_energy_and_motion": "Si 79%, Ru 20%; stretches Ru–Si"}, {"frequency_cm-1": 386, "symmetry": "Eu", "allowed_in": "infrared", "gruneisen_parameter": 1.29, "slope_cm-1_per_GPa": 3.2, "kinetic_energy_and_motion": "Si 81%, Ru 18%; stretches Ru–Si"}, {"frequency_cm-1": 393, "symmetry": "A1g", "allowed_in": "Raman", "gruneisen_parameter": 2.61, "slope_cm-1_per_GPa": 6.5, "kinetic_energy_and_motion": "Si 100%"}, {"frequency_cm-1": 400, "symmetry": "Eg", "allowed_in": "Raman", "gruneisen_parameter": 1.14, "slope_cm-1_per_GPa": 2.9, "kinetic_energy_and_motion": "Si 80%, Ru 20%; stretches Ru–Si"}], "bulk_modulus_GPa": 158, "percent_change_of_axes_for_1_percent_of_volume": {"a": 0.28, "c": 0.45}}, "structure": {"cell": {"a": 4.166, "c": 9.533}, "sites": [["Y", "2a", 0, 0, 0], ["Ru", "4d", 0, 0.5, 0.25], ["Si", "4e", 0, 0, 0.367]], "relaxed_in": "r²SCAN", "starting_structure": "a calculated one from the Materials Project"}, "ground_state": {"method": "r²SCAN", "program": "dft", "energy_above_hull_meV_per_atom": 0, "magnetic_order": "none"}, "notes_on_the_results": {"notes": ["If it's really a metal, free electrons largely hide the infrared lines.", "A separate calculation of its harmonic spectrum, by frozen waves, found no imaginary mode at its own wavevectors."]}, "run_times": {"this_property": ["r²SCAN relaxation in a fixed cell, 4 runs (5 atoms, 1,152 k-points): from 12 s (2 steps) to 30 s (3 steps) on 4 vCPUs (AMD EPYC), summing to 77 s.", "r²SCAN relaxation in a fixed cell (5 atoms, 1,152 k-points, 2 steps): 7 s on 16 vCPUs (AMD EPYC).", "r²SCAN DFPT Γ-point phonons with their ground state, 3 runs (5 atoms, 1,152 k-points): 80 to 91 s each on 16 vCPUs (AMD EPYC), summing to 4.2 min.", "Together these used 74 vCPU-minutes."]}}